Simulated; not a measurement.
{"property": "capture of carriers at a defect's level", "host": "α-Al₂O₃", "formula": "Al2O3", "space_group": "R-3c", "defect": "Ca on a site of Al next to Ge on a site of Al", "symbol": "Ca_Al–Ge_Al", "level": "(+1/0)", "series": ["Capture at the levels of Ca_Al–Ge_Al in α-Al₂O₃", "Capture at the (+1/0) level of Ca_Al in α-Al₂O₃, alone and with a neighbouring defect", "Capture at the (+1/0) level of Ge_Al in α-Al₂O₃, alone and with a neighbouring defect"], "method": "Every value is calculated by DFT, and not measured, in our plane-wave PAW DFT code. Each is under its method's name: the screened hybrid HSE06; DD-r²SCAN, which is r²SCAN with a share of 1/ε∞ = 0.322 of unscreened exact exchange; the middle-range hybrid HISS; or plain r²SCAN, whose gap is too narrow. The cell has 190 sites, on r²SCAN's lattice, with one mean-value k-point and smooth cutoffs centred on 510 eV (HSE06 and HISS) and 540 eV (DD-r²SCAN and r²SCAN). Each charge's start came from a search of many sites, shapes and spins in r²SCAN and HSE06, on an earlier build. HSE06 relaxed those starts. To find two states that a downhill path joins, one charge's structure is then given the other charge and relaxed. Each method relaxed both states at those spins, and followed each along the line through the minima, with closed shells kept unpolarised. Lower electronic states were searched for at both minima's structures, and not at the other points. The points take a looser SCF tolerance than the default, which moved a test's energy by under 0.2 meV. Where the carrier leaves its orbital on the defect, the difference of the two curves is extended as a straight line. Levels have Kumagai and Oba's correction (Phys. Rev. B 89, 195205), and count from that method's own band edges. The ions beyond the cell are added, as a second vibration that a point charge displaces, to the relaxation energies, Huang–Rhys factors, light, barriers and cross-sections. Cross-sections follow Alkauskas, Yan and Van de Walle (Phys. Rev. B 90, 075202), on each method's anharmonic curves. All take HSE06's electron–phonon coupling with the bands within 26 meV of the edge, uncorrected for the cell's charge, and a point charge's Sommerfeld factor at HSE06's harmonic mean mass. That analysis is by our own code. There is no spin–orbit coupling, dispersion term, vibrational entropy or narrowing of the gap by vibrations.", "lab_check": {"result": "This kind missed most of the marks that were set before it was compared with measurements. Only its levels passed. The figures are HSE06's, mostly for Si, Ge and GaN, and no gate oxide or silicon nitride was checked.", "levels": "Passed in HSE06 and DD-r²SCAN, and missed in the other two. 55 of 57 were found, and missed by 0.13 eV on average (10% of the gap), and by up to 0.67. DD-r²SCAN's missed by 0.13, HISS's by 0.18 and r²SCAN's by 0.28. Differences within a host missed by 0.14 eV, which is 90% of their mean size, though those over 0.2 eV had the right sign in 93% of pairs. The only three in oxides (Ga₂O₃ and ZnO) were all about 0.4 eV too shallow (34 to 71% of their depth). HSE06's gaps of GaN and AlN are 8% too narrow, and the other hybrids' 5 to 16% too wide. Oxides' gaps may be further off.", "relaxation_energies": "Missed. 20 were too large by 0.17 eV on average (53% of the measured mean), as an offset and not a factor, and the other hybrids' were larger still. In GaN about 0.07 eV of that comes from how the measured ones are defined. Changes within a host were good to 28%, and those over 0.1 eV had the right sign in 96% of pairs. Ten phonon energies were 37% too low, largely as they leave out the ions beyond the cell.", "light": "Missed. All 16 energies were too low, by 0.45 eV on average (17%; DD-r²SCAN's missed by 12% and HISS's by 11%) and by up to 1.3 in ZnO, though changes over 0.2 eV within a host all had the right sign. Ten widths in GaN were within 11% on average, but their order was unreliable.", "cross_sections": "Missed badly. 30 of 44 got a value. The 16 that release under three times their relaxation energy were off by a median factor of 10, and by up to 10⁵. The other 14 were off by a median factor of about 6,000, and by up to 10¹⁰ or more, nearly all too low, as were all 7 at attractive centres.", "barriers": "Missed. The cross-sections' own had a value for only 11, which missed by 0.02 eV on average, or as much as their size. Of the 16 classical barriers on the curves, 8 were under 0.1 eV, and the rest were 0.12 to 2.3 eV. So a high barrier or a small cross-section here doesn't show that the real capture is slow."}, "known_error": "A random sample, of 69 levels of 25 defects, was repeated in HSE06 in a cell about twice as large, at one k-point. In gaps over 2 eV the levels moved by 0.3% of the gap on average, the relaxation energies by 1.5% of their mean and the barriers by 5% of theirs. In narrower gaps those were 1.3%, 7% and 27%, the last mostly in a few cases. Cross-sections typically moved under twofold, but at worst by over 10⁵ (in Ge). By the later, fuller set of those repeats, about one in nine distances between the minima, and one in seven Huang–Rhys factors, moved by 10% or more. Searching 26 crossings in all coordinates changed their barriers by about 20% of their mean, and lowered 5 by over 0.1 eV. In a small cell, VASP's HSE06 repeated 172 sums of the two relaxation energies to 0.3% of their mean in the wider gaps, and to 0.5% in the narrower. In one more it ended in another electronic state, and was 55% higher. A barrier that rests on an extended curve is rough. Searching 61 defects again, with three times the random moves, found a lower state at 7 of their 183 stable charges (4%).", "definitions": "Q is the mass-weighted distance along the straight line from the higher charge's minimum (x = 0) to the lower's (x = 1). A charge's relaxation energy is its energy at the other's structure above its own minimum. Its phonon energy is from the cell's curvature along Q about that minimum, and its Huang–Rhys factor counts the phonons in its relaxation. A barrier on the curves is the least classical energy at which the two states meet, with the carrier at its band's edge. Tunnelling or a crossing off the line can make a real activation energy far lower, and a repulsive centre's field adds to it. Marcus's is (released − λ)²/4λ, for the mean relaxation energy λ, where the two are within twofold. A capture is inverted if it releases more than the final charge's relaxation energy. Light's energies are vertical ones, between the level and that band's edge. They're given where they lie in the gap and both charges keep the carrier on the defect, and don't show that it glows. A width is at half height, for a Gaussian. It takes one vibration along the line for all those in the cell, and so is narrower than they would give wherever soft and stiff ones both take part. A cross-section is for direct capture by many phonons alone, into one final structure, and is the coefficient over √(3kT/m), with the density-of-states mass. It leaves out capture through excited or hydrogen-like states, other vibrations, Auger capture and light, so a real one can be far larger. The carrier is taken to be in its band, though many oxides trap holes by themselves. A host's atom between the sites, with an empty site beside it, has sometimes just swung aside by about 1 Å, with its bonds whole. A small v is a vacancy.", "notes_with_values_in_HSE06_unless_they_name_another_method": ["Some of these results are doubtful; see the notes after them."], "band_gap_eV": {"HSE06": 8.11, "DD-r²SCAN": 10.15, "HISS": 9.45, "r²SCAN": 7.15}, "level_above_valence_band_eV": {"HSE06": 0.7, "DD-r²SCAN": 1.65, "HISS": 1.11, "r²SCAN": 0.1}, "distance_between_the_minima_u½Å": {"HSE06": 1.74, "DD-r²SCAN": 2.05, "HISS": 1.88, "r²SCAN": 1.45}, "longest_move_of_an_atom_Å": {"HSE06": 0.17, "DD-r²SCAN": 0.2, "HISS": 0.19, "r²SCAN": 0.13}, "part_of_each_relaxation_energy_from_ions_beyond_the_cell_eV": 0.39, "states": [{"charge": 1, "net_spin_μB": 1, "structure_in_HSE06": "One Ca lies 0.38 Å from a 6-fold site of Al, with 6 O at 2.06 to 2.37 Å. One Ge lies on a 6-fold site of Al, with 6 O at 1.88 to 1.92 Å. Those two atoms are 2.94 Å apart.", "relaxation_is_a_rough_one_from_an_extended_curve_in": "HSE06 and r²SCAN", "relaxation_energy_eV": {"HSE06": 1.19, "DD-r²SCAN": 1.48, "HISS": 1.45, "r²SCAN": 0.74}, "phonon_energy_meV": {"HSE06": 52, "DD-r²SCAN": 50, "HISS": 54, "r²SCAN": 39}, "Huang_Rhys_factor": {"HSE06": 19.0, "DD-r²SCAN": 25.0, "HISS": 23.0, "r²SCAN": 12.0}}, {"charge": 0, "net_spin_μB": 0, "structure_in_HSE06": "One Ca lies 0.34 Å from a 6-fold site of Al, with 6 O at 2.06 to 2.33 Å. One Ge lies on a 6-fold site of Al, with 6 O at 1.88 to 1.91 Å. Those two atoms are 2.90 Å apart.", "relaxation_energy_eV": {"HSE06": 1.72, "DD-r²SCAN": 1.91, "HISS": 1.94, "r²SCAN": 1.26}, "phonon_energy_meV": {"HSE06": 62, "DD-r²SCAN": 58, "HISS": 62, "r²SCAN": 60}, "Huang_Rhys_factor": {"HSE06": 25.0, "DD-r²SCAN": 30.0, "HISS": 29.0, "r²SCAN": 18.0}}], "electron_capture": {"reaction": "Ca_Al–Ge_Al(+1) + e⁻ → Ca_Al–Ge_Al(0)", "centre": "attractive", "energy_released_eV": {"HSE06": 7.42, "DD-r²SCAN": 8.5, "HISS": 8.34, "r²SCAN": 7.05}, "barrier_on_the_curves_eV": {"HSE06": "over 2.5", "DD-r²SCAN": "over 2.5", "HISS": "over 2.5", "r²SCAN": "over 2.5"}, "Marcus's_barrier_eV": {"HSE06": "over 2.5", "DD-r²SCAN": "over 2.5", "HISS": "over 2.5", "r²SCAN": "over 2.5"}, "emitted_light_eV": {"HSE06": 5.7, "DD-r²SCAN": 6.59, "HISS": 6.4, "r²SCAN": 5.79}, "its_width_at_0_K_eV": {"HSE06": 0.86, "DD-r²SCAN": 0.84, "HISS": 0.89, "r²SCAN": 0.8}, "absorbed_light_that_frees_the_carrier_eV": {"DD-r²SCAN": 9.98}, "doubts_on_the_cross_section": "In HSE06 the capture releases over three times its relaxation energy, where one vibration gives far too little, and other routes usually take over. An attractive centre often captures much faster through its hydrogen-like states.", "direct_multiphonon_cross_section_at_300_K_cm²": {"HSE06": "under 1e-24", "DD-r²SCAN": "under 1e-24", "HISS": "under 1e-24", "r²SCAN": "under 1e-24"}, "in_HSE06": {"coupling_eV_per_u½Å": 0.017, "coupling_taken_at": "Ca_Al–Ge_Al(+1)", "Sommerfeld_factor_at_300_K": 10.0}}, "hole_capture": {"reaction": "Ca_Al–Ge_Al(0) + h⁺ → Ca_Al–Ge_Al(+1)", "centre": "neutral", "energy_released_eV": {"HSE06": 0.7, "DD-r²SCAN": 1.65, "HISS": 1.11, "r²SCAN": 0.1}, "barrier_rests_on_an_extended_curve_in": "HSE06, DD-r²SCAN, HISS and r²SCAN", "barrier_on_the_curves_eV": {"HSE06": 0.07, "DD-r²SCAN": 0.01, "HISS": 0.04}, "Marcus's_barrier_eV": {"HSE06": 0.1, "DD-r²SCAN": 0.0, "HISS": 0.05, "r²SCAN": 0.2}, "emitted_light_eV": {"DD-r²SCAN": 0.17}, "absorbed_light_that_frees_the_carrier_eV": {"HSE06": 2.42, "DD-r²SCAN": 3.56, "HISS": 3.05, "r²SCAN": 1.36}, "direct_multiphonon_cross_section_at_300_K_cm²": {"HSE06": 2.1e-17, "DD-r²SCAN": 1.6e-16, "HISS": 5.1e-17, "r²SCAN": 1e-18}, "its_range_among_the_hybrids_in_decades": 0.9, "in_HSE06": {"coupling_eV_per_u½Å": 0.0041, "coupling_taken_at": "Ca_Al–Ge_Al(+1)", "Sommerfeld_factor_at_300_K": 1.0, "coefficient_at_300_K_cm³_per_s": 1.7e-10, "cross_section_cm²": {"150 K": 2.6e-17, "450 K": 2e-17}, "its_activation_energy_near_300_K_eV": 0.0}}, "agreement_between_methods": {"the_level_lies": {"in the gap's lower half": "HSE06, DD-r²SCAN, HISS and r²SCAN"}, "the_lower_barrier_on_the_curves_is": {"the hole's": "HSE06, DD-r²SCAN, HISS and r²SCAN"}, "the_electron's_capture_is": {"inverted": "HSE06, DD-r²SCAN, HISS and r²SCAN"}, "the_hole's_capture_is": {"not inverted": "HSE06, HISS and r²SCAN", "inverted": "DD-r²SCAN"}, "range_of_λ_among_the_hybrids_as_percent_of_its_mean": 15}, "atoms_in_HSE06": {"orbital_that_takes_the_carrier": "By Löwdin's projections at x = 0.5 and one k-point, which can make like atoms differ, it has 40% on O9 (mostly p) and 36% on O12 (mostly p), and 11% on the half of the atoms that is furthest from the defect.", "bonds_and_near_distances_that_change_most_Å_from_+1_to_0": ["O9–O12 2.12 → 2.35", "O12–Al2 2.178 → 2.012", "Al4–O12 1.959 → 1.807", "O10–Ca1 3.004 → 3.096", "Al2–O11 1.806 → 1.894", "Al3–O15 1.896 → 1.981", "Al1–O9 1.872 → 1.791"], "columns": "atom | place at x = 0, in Å from the defect's middle | move to x = 1, in Å | moments at x = 0 and 1, in μB | Bader charges likewise", "nearest_atoms": ["Ca1 | 0.04 -0.01 1.47 | -0.08 0.01 -0.03 | 0.02 0.00 | 1.55 1.54", "Ge1 | -0.04 0.01 -1.47 | 0.00 0.00 0.00 | 0.00 0.00 | 2.59 2.59", "O1 | -0.94 1.37 -2.39 | 0.00 0.00 -0.01 | 0.00 0.00 | -1.58 -1.59", "O2 | 1.59 0.10 -2.39 | 0.00 0.00 0.00 | 0.00 0.00 | -1.58 -1.59", "O3 | -0.77 -1.47 -2.38 | 0.00 0.00 -0.01 | 0.00 0.00 | -1.58 -1.59", "O4 | -1.54 -0.01 -0.30 | -0.02 -0.01 -0.02 | 0.00 0.00 | -1.56 -1.57", "O5 | 0.72 1.32 -0.30 | -0.01 0.01 -0.01 | 0.00 0.00 | -1.57 -1.57", "O6 | 0.75 -1.31 -0.31 | 0.00 0.00 -0.01 | 0.00 0.00 | -1.57 -1.57", "O7 | -0.91 1.75 1.97 | -0.01 0.03 0.01 | 0.00 0.00 | -1.67 -1.68", "O8 | -1.13 -1.63 1.98 | -0.01 -0.03 0.00 | 0.00 0.00 | -1.67 -1.68", "O9 | 2.10 -0.20 2.00 | -0.16 0.07 -0.01 | 0.40 0.00 | -1.35 -1.68", "O10 | 0.88 1.33 4.02 | -0.01 0.03 0.04 | 0.01 0.00 | -1.72 -1.73", "O11 | 0.65 -1.46 4.06 | 0.03 -0.01 0.00 | 0.00 0.00 | -1.73 -1.73", "Al1 | 2.45 1.44 2.84 | -0.04 -0.04 -0.04 | 0.01 0.00 | 2.59 2.59", "Al2 | 2.33 -1.41 3.38 | 0.07 0.05 -0.12 | 0.01 0.00 | 2.58 2.59", "O12 | 3.87 -1.36 1.84 | 0.03 -0.08 0.08 | 0.45 0.00 | -1.31 -1.72", "O13 | -0.75 4.11 1.92 | -0.01 0.02 0.00 | 0.00 0.00 | -1.72 -1.72", "O14 | -3.24 -2.68 1.92 | -0.01 -0.01 0.00 | 0.00 0.00 | -1.72 -1.72", "Al3 | 4.77 0.07 1.04 | -0.04 -0.08 0.06 | 0.01 0.00 | 2.59 2.59", "Al4 | 4.76 -2.80 2.84 | 0.00 0.02 -0.06 | 0.01 0.00 | 2.59 2.59", "O15 | 5.45 1.29 -0.24 | 0.00 -0.02 0.01 | 0.00 0.00 | -1.73 -1.72"]}, "curves_in_HSE06": {"columns": "x | Q in u½Å | the cell's energy in eV above its own minimum, of Ca_Al–Ge_Al(+1) | of Ca_Al–Ge_Al(0). Brackets mark a point that the curve leaves out, as one charge's electrons are changing their state there or before it, and a dash one that wasn't obtained.", "points": ["-1.54 | -2.69 | 2.608 | 8.357", "-1.15 | -2.00 | 1.407 | 5.966", "-0.76 | -1.33 | 0.608 | 4.039", "-0.39 | -0.67 | 0.152 | 2.515", "0.00 | 0.00 | 0.000 | 1.324", "0.25 | 0.44 | 0.060 | 0.750", "0.50 | 0.87 | 0.229 | 0.336", "0.75 | 1.31 | 0.470 | 0.085", "1.00 | 1.74 | (0.655) | 0.000", "1.32 | 2.30 | (0.820) | 0.145", "1.65 | 2.88 | – | 0.607", "1.98 | 3.46 | – | 1.409", "2.32 | 4.05 | – | 2.611"]}, "host_crystal": {"primitive_cell_Å": ["-4.7596 0.0000 0.0000", "2.3798 -4.1219 0.0000", "-2.3798 1.3740 4.3321"], "supercell_matrix": [[-2, -3, -1], [0, 2, -1], [3, 0, -1]], "nearest_image_Å": 12.7, "means_over_directions_in_r²SCAN": {"optical_permittivity": 3.1, "static_permittivity": 10.1, "mean_longitudinal_optical_phonon_meV": 108}, "masses_of_one_band_and_valley_in_HSE06": {"electron": {"density_of_states": 0.38, "harmonic_mean": 0.38}, "hole": {"density_of_states": 2.1, "harmonic_mean": 0.9}}}, "notes_on_the_results": {"notes_with_values_in_HSE06_unless_they_name_another_method": ["In HISS the carrier changes its orbital on the defect between the minima. The curves keep to one orbital, so barriers beyond that change are less sure."]}, "run_times": ["HSE06 relaxation and search for lower electronic states in our DFT code, 3 runs (190 atoms): 18 to 25 s each on one H100.", "HSE06 in our DFT code: both charges' relaxations, the points of both curves, and the searches for lower electronic states (190 atoms): 201 s on one H100.", "HSE06 relaxation of the perfect supercell, and band edges in the primitive cell, in our DFT code (190 atoms): 22 s on one H200.", "HSE06 electron–phonon couplings with the band edges in our DFT code (190 atoms): 113 s on one H100.", "DD-r²SCAN in our DFT code: both charges' relaxations, the points of both curves, and the searches for lower electronic states (190 atoms): 223 s on one H100.", "DD-r²SCAN relaxation of the perfect supercell, and band edges in the primitive cell, in our DFT code (190 atoms): 14 s on one H200.", "HISS in our DFT code: both charges' relaxations, the points of both curves, and the searches for lower electronic states (190 atoms): 314 s on one H100.", "HISS relaxation of the perfect supercell, and band edges in the primitive cell, in our DFT code (190 atoms): 28 s on one H200.", "r²SCAN in our DFT code: both charges' relaxations, the points of both curves, and the searches for lower electronic states (190 atoms): 797 s on 32 vCPUs (Intel Xeon Platinum 8375C).", "r²SCAN relaxation of the perfect supercell, and band edges in the primitive cell, in our DFT code (190 atoms): 12 s on 32 vCPUs (AMD EPYC)."]}